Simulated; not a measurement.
{"material": "amorphous SiO₂/largely crystalline HfO₂ with an oxide layer of 75% V and 25% Nb", "family": "dipole layers between amorphous silica and largely crystalline hafnia", "design": {"dopant": "V", "codopant": "Nb", "share": 25}, "added_cations_1e14_per_cm2": {"Nb": 1.81, "V": 5.44}, "method": "Learned potentials made this structure. NEP89 quenched the two films, and PET-MAD relaxed them, and then, with every mass set to 25 u, melted the middle of the stack at 5000 K, held it at 3200 K for 4.5 ps, cooled it to 1400 K in 9 ps and then to 100 K, and relaxed it. r²SCAN at 500 eV (PAW, Γ point, dipole correction) then relaxed it for up to 12 steps, towards 0.12 eV/Å. Atoms tagged 0 stayed where the potentials put them, and those tagged 2 moved as one body. The undoped stacks' and crystalline oxides' values were calculated beforehand in the DFT code, with the same PAW files. A threshold shift is the vacuum step of a blank, which is the same stack with a layer of HfO₂, less this stack's.", "check_against_measurements": "This method missed its check: for six elements, differences between mean shifts were 0.32 V off, where 0.25 was allowed and predicting no change gives 0.44. That supports a large change's direction, and not its size. The other quantities are unchecked. No measured shift was compared for Nb. No measured shift was compared for V.", "limits": "There is no silicon channel, gate metal or fixed charge, and the layer was put at the interface by hand. The potentials have no explicit long-range electrostatics. PET-MAD's energies favour large dipoles more than r²SCAN's do, so it probably exaggerates differences between layers. The slab's free faces can set its gap. The melt's height is fixed by an assumed volume for each oxide, which the added thickness mostly repeats.", "note": "This is one small glass. Its step scatters from glass to glass by 0.6 to 1.2 V, depending on the layer, so only the mean of many is a prediction. A state's shares are as the DFT code divides it among the atoms, and another division would give other shares.", "zero_of_the_shifts": "The blank only adds HfO₂ to HfO₂, which should shift nothing, yet its vacuum step lies 0.26 ± 0.05 V from that of the stack with no layer, for an unknown cause. So the zero of these shifts is unsure by about that much, and those from the blank were mostly more negative than the measured ones.", "threshold_shift_of_all_cells_V": {"mean": -0.271, "standard_error": 0.072, "cells": 125, "mean_from_the_stack_with_no_layer": -0.012}, "r2SCAN": {"vacuum_step_hafnia_less_silica_eV": -1.435, "slab_gap_eV": 2.126, "highest_filled_state_shares": {"O": 0.95, "Si": 0.0, "Hf": 0.05, "V": 0.0, "Nb": 0.0}, "lowest_empty_state_shares": {"O": 0.28, "Si": 0.01, "Hf": 0.02, "V": 0.68, "Nb": 0.01}, "threshold_shift_V": -0.423, "largest_force_left_eV_per_angstrom": 0.083, "dopants": {"Nb": {"effective_coordination_number": 4.98, "oxygen_bond_angstrom": 1.927, "share_of_its_oxygens_on_Si": 0.18, "share_of_its_oxygens_on_Hf": 0.55}, "V": {"effective_coordination_number": 3.85, "oxygen_bond_angstrom": 1.717, "share_of_its_oxygens_on_Si": 0.26, "share_of_its_oxygens_on_Hf": 0.43}}, "Si_O_Si_bridges": 42, "oxygens_on_one_Si": 11, "O_O_bonds": 0}, "structure_from_the_learned_potentials": {"cell_angstrom": [10.5, 10.5, 30.0], "elements": "O O Si O Si O O O O O Si Si O O O O O O O Si O O Si O O O O O Si O O O O Si O Si O Si O O Si O O O Si O O O Si O Si Si Si Si Si O O O O O O O O O Si Si Si Si O Si O Si Hf O O O Hf Hf O O O O O O Hf Hf O O O O O O O O O O O O O O O Hf Hf O O Hf Hf O O Hf Hf O O O Hf O O Hf Hf Hf O Hf O O O O O Hf O O Hf Hf O Hf O O O O Hf Hf O O Hf Hf O O O O O O O O V Nb V V V Nb O O O O O V V O O O O O O O", "tags": "0001001101111000001110110011010100000101011001001011111111001111100000001122122121212221211112212222221121111222212211221121211222112111121211121111111111111111111111111111", "positions_angstrom": [[3.497, 2.172, 6.294], [4.709, 10.22, 8.621], [0.591, 2.062, 8.656], [7.287, 2.472, 9.129], [2.102, 1.363, 6.304], [1.678, 7.81, 5.197], [1.554, 2.162, 9.97], [3.542, 3.588, 10.384], [9.574, 1.588, 8.313], [8.699, 0.8, 10.639], [7.116, 3.959, 9.671], [9.315, 5.153, 11.413], [6.052, 4.136, 10.881], [1.025, 2.388, 5.639], [9.637, 4.157, 6.387], [4.038, 8.484, 5.849], [7.383, 0.137, 8.264], [5.687, 0.768, 6.454], [4.47, 8.663, 10.614], [4.533, 4.576, 11.168], [10.156, 6.169, 10.435], [10.448, 8.305, 8.93], [4.653, 10.213, 10.215], [8.594, 4.208, 10.294], [1.365, 6.654, 7.577], [8.922, 6.267, 8.008], [8.152, 7.781, 10.136], [2.276, 7.672, 9.846], [2.509, 8.99, 5.955], [9.214, 8.244, 12.574], [2.26, 10.498, 5.429], [3.494, 0.794, 10.534], [4.19, 7.248, 8.225], [8.236, 1.189, 9.132], [9.948, 6.637, 5.662], [6.011, 10.142, 7.596], [7.526, 5.428, 5.968], [3.865, 7.384, 9.826], [5.747, 3.474, 6.369], [5.031, 9.863, 13.313], [4.978, 2.168, 6.909], [8.059, 5.979, 12.068], [9.925, 8.059, 15.253], [4.911, 2.234, 8.552], [9.001, 5.64, 6.516], [6.565, 8.059, 12.257], [5.216, 6.1, 6.329], [1.629, 1.094, 7.853], [6.446, 9.562, 16.068], [0.963, 3.523, 8.016], [5.703, 8.397, 13.569], [9.411, 7.11, 9.32], [5.916, 0.528, 12.623], [3.25, 2.17, 9.715], [7.991, 7.553, 11.753], [4.266, 6.086, 10.676], [4.509, 7.34, 13.794], [2.738, 2.372, 14.436], [6.573, 4.87, 8.422], [2.074, 9.091, 7.507], [7.469, 0.432, 13.002], [5.916, 0.317, 11.014], [8.874, 2.537, 12.73], [2.582, 8.01, 15.78], [8.808, 1.013, 12.255], [6.244, 4.941, 6.815], [4.938, 7.596, 6.857], [1.471, 7.997, 8.502], [6.199, 8.6, 7.129], [1.042, 6.544, 5.978], [1.518, 5.007, 5.694], [0.704, 3.779, 6.414], [9.822, 9.123, 20.701], [4.794, 2.762, 20.706], [6.377, 6.596, 22.988], [9.877, 4.073, 22.798], [6.487, 3.945, 20.694], [8.127, 5.48, 23.28], [8.123, 9.36, 24.734], [4.544, 7.995, 20.94], [6.377, 4.071, 22.796], [8.079, 5.307, 21.16], [2.876, 6.595, 22.99], [8.431, 6.515, 17.229], [4.626, 5.481, 23.28], [1.125, 0.233, 23.266], [8.13, 6.921, 24.8], [8.159, 10.343, 21.241], [9.876, 1.352, 22.98], [6.305, 0.632, 15.631], [1.273, 7.923, 20.776], [8.03, 3.263, 15.094], [6.335, 5.202, 19.152], [4.624, 9.36, 24.738], [4.626, 6.92, 24.803], [1.156, 5.176, 21.122], [6.374, 9.324, 22.785], [4.625, 4.107, 24.749], [9.877, 6.598, 22.978], [4.624, 1.665, 24.795], [9.877, 9.327, 22.783], [6.377, 8.07, 24.371], [4.667, 6.498, 19.581], [4.133, 10.092, 18.922], [2.876, 9.321, 22.784], [8.11, 6.574, 19.34], [9.734, 3.907, 20.718], [2.93, 1.973, 19.296], [4.726, 0.11, 21.154], [1.125, 5.481, 23.279], [9.877, 8.068, 24.365], [1.127, 4.107, 24.751], [1.126, 1.664, 24.797], [0.847, 2.756, 20.339], [2.876, 8.07, 24.371], [2.875, 1.348, 22.979], [9.859, 7.737, 19.202], [3.217, 9.144, 17.307], [9.876, 2.814, 24.378], [6.376, 2.813, 24.377], [0.869, 1.735, 17.16], [1.037, 1.101, 19.124], [8.125, 4.106, 24.753], [5.053, 3.482, 15.302], [2.874, 4.071, 22.795], [6.326, 7.722, 19.164], [2.897, 5.148, 19.213], [4.624, 0.232, 23.264], [1.121, 6.92, 24.8], [6.376, 1.348, 22.982], [6.605, 2.454, 16.201], [2.79, 3.787, 20.622], [8.126, 1.665, 24.799], [2.863, 9.154, 20.53], [1.125, 0.028, 21.039], [4.607, 5.237, 21.17], [9.834, 5.196, 19.244], [1.125, 9.359, 24.737], [1.057, 6.45, 19.344], [8.126, 0.234, 23.265], [6.671, 0.225, 19.235], [8.098, 7.935, 20.899], [6.419, 9.153, 20.707], [2.876, 2.814, 24.374], [8.146, 1.78, 17.496], [9.629, 0.102, 19.084], [10.166, 4.601, 12.652], [1.763, 9.827, 18.647], [10.066, 0.172, 12.812], [5.187, 1.916, 13.076], [2.951, 0.483, 16.301], [3.069, 7.642, 18.793], [9.509, 3.587, 14.095], [10.465, 9.034, 13.748], [1.612, 1.293, 15.674], [2.772, 7.309, 14.24], [8.101, 0.327, 18.261], [4.754, 1.315, 19.381], [7.783, 9.588, 17.071], [0.68, 6.393, 17.254], [4.167, 4.386, 12.755], [6.747, 8.58, 14.808], [8.094, 2.832, 20.347], [4.187, 3.062, 13.922], [9.815, 6.508, 16.253], [0.202, 2.686, 14.706], [5.534, 2.29, 17.991], [5.113, 9.015, 16.74], [2.286, 5.815, 14.33], [9.739, 5.221, 15.17], [0.767, 10.495, 15.042], [1.578, 8.286, 13.23]]}, "structure_after_r2SCAN": {"cell_angstrom": [10.5, 10.5, 30.0], "elements": "O O Si O Si O O O O O Si Si O O O O O O O Si O O Si O O O O O Si O O O O Si O Si O Si O O Si O O O Si O O O Si O Si Si Si Si Si O O O O O O O O O Si Si Si Si O Si O Si Hf O O O Hf Hf O O O O O O Hf Hf O O O O O O O O O O O O O O O Hf Hf O O Hf Hf O O Hf Hf O O O Hf O O Hf Hf Hf O Hf O O O O O Hf O O Hf Hf O Hf O O O O Hf Hf O O Hf Hf O O O O O O O O V Nb V V V Nb O O O O O V V O O O O O O O", "tags": "0001001101111000001110110011010100000101011001001011111111001111100000001122122121212221211112212222221121111222212211221121211222112111121211121111111111111111111111111111", "positions_angstrom": [[3.497, 2.172, 6.294], [4.709, 10.22, 8.621], [0.591, 2.062, 8.656], [7.286, 2.468, 9.19], [2.102, 1.363, 6.304], [1.678, 7.81, 5.197], [1.597, 2.17, 9.952], [3.613, 3.574, 10.42], [9.574, 1.588, 8.313], [8.774, 0.771, 10.6], [7.162, 3.984, 9.666], [9.469, 5.128, 11.34], [6.128, 4.215, 10.886], [1.025, 2.388, 5.639], [9.637, 4.157, 6.387], [4.038, 8.484, 5.849], [7.383, 0.137, 8.264], [5.687, 0.768, 6.454], [4.497, 8.663, 10.624], [4.594, 4.608, 11.149], [10.271, 6.148, 10.35], [10.448, 8.305, 8.93], [4.685, 10.21, 10.218], [8.658, 4.236, 10.241], [1.365, 6.654, 7.577], [8.922, 6.267, 8.008], [8.206, 7.711, 10.146], [2.285, 7.699, 9.846], [2.509, 8.99, 5.955], [9.422, 8.263, 12.491], [2.26, 10.498, 5.429], [3.552, 0.805, 10.568], [4.19, 7.248, 8.225], [8.236, 1.189, 9.132], [9.948, 6.637, 5.662], [6.011, 10.142, 7.596], [7.526, 5.428, 5.968], [3.869, 7.402, 9.82], [5.747, 3.474, 6.369], [5.234, 9.87, 13.339], [4.978, 2.168, 6.909], [8.291, 5.958, 12.119], [10.246, 8.115, 15.124], [4.911, 2.234, 8.552], [9.001, 5.64, 6.516], [6.734, 8.03, 12.253], [5.216, 6.1, 6.329], [1.629, 1.094, 7.853], [6.818, 9.641, 15.992], [0.963, 3.523, 8.016], [5.934, 8.413, 13.584], [9.45, 7.09, 9.296], [6.075, 0.52, 12.572], [3.303, 2.17, 9.723], [8.166, 7.526, 11.768], [4.269, 6.098, 10.658], [4.751, 7.353, 13.846], [2.922, 2.424, 14.287], [6.573, 4.87, 8.422], [2.074, 9.091, 7.507], [7.629, 0.438, 12.941], [5.996, 0.273, 10.973], [9.012, 2.571, 12.631], [2.821, 8.19, 15.688], [8.956, 1.039, 12.197], [6.244, 4.941, 6.815], [4.938, 7.596, 6.857], [1.471, 7.997, 8.502], [6.199, 8.6, 7.129], [1.042, 6.544, 5.978], [1.518, 5.007, 5.694], [0.704, 3.779, 6.414], [10.264, 9.314, 20.536], [5.231, 2.963, 20.567], [6.84, 6.823, 22.82], [10.34, 4.3, 22.631], [6.928, 4.146, 20.528], [8.59, 5.708, 23.113], [8.585, 9.587, 24.566], [4.983, 8.209, 20.754], [6.84, 4.299, 22.629], [8.524, 5.511, 20.99], [3.339, 6.822, 22.822], [8.834, 6.597, 17.084], [5.089, 5.709, 23.112], [1.588, 0.46, 23.098], [8.592, 7.148, 24.633], [8.612, 10.556, 21.051], [10.338, 1.58, 22.812], [6.644, 0.707, 15.547], [1.703, 8.123, 20.624], [8.266, 3.422, 14.961], [6.778, 5.4, 18.988], [5.087, 9.588, 24.57], [5.089, 7.147, 24.636], [1.617, 5.394, 20.947], [6.836, 9.551, 22.617], [5.087, 4.334, 24.582], [10.339, 6.825, 22.811], [5.087, 1.892, 24.627], [10.34, 9.554, 22.615], [6.84, 8.298, 24.203], [5.112, 6.705, 19.406], [4.533, 10.297, 18.772], [3.339, 9.549, 22.616], [8.558, 6.759, 19.192], [10.17, 4.108, 20.565], [3.354, 2.182, 19.13], [5.209, 0.33, 20.985], [1.588, 5.708, 23.111], [10.34, 8.296, 24.198], [1.59, 4.334, 24.583], [1.588, 1.892, 24.629], [1.286, 2.966, 20.19], [3.339, 8.297, 24.204], [3.338, 1.575, 22.811], [10.308, 7.927, 19.028], [3.578, 9.32, 17.17], [10.339, 3.041, 24.211], [6.839, 3.041, 24.209], [1.196, 1.861, 17.021], [1.463, 1.306, 18.996], [8.588, 4.334, 24.585], [5.272, 3.466, 15.215], [3.337, 4.298, 22.628], [6.79, 7.924, 19.02], [3.355, 5.313, 19.031], [5.087, 0.459, 23.097], [1.584, 7.147, 24.633], [6.838, 1.575, 22.815], [6.906, 2.544, 16.084], [3.229, 3.998, 20.457], [8.588, 1.892, 24.631], [3.28, 9.343, 20.383], [1.579, 0.251, 20.885], [5.061, 5.461, 20.994], [10.28, 5.383, 19.09], [1.588, 9.587, 24.569], [1.5, 6.641, 19.179], [8.589, 0.462, 23.098], [7.09, 0.408, 19.045], [8.563, 8.136, 20.743], [6.877, 9.35, 20.549], [3.339, 3.041, 24.207], [8.545, 1.892, 17.283], [10.077, 0.268, 18.893], [10.417, 4.55, 12.495], [2.181, 10.023, 18.533], [10.247, 0.227, 12.726], [5.367, 1.938, 12.967], [3.258, 0.586, 16.104], [3.457, 7.811, 18.643], [9.744, 3.632, 13.973], [10.721, 9.086, 13.604], [1.856, 1.352, 15.525], [2.992, 7.422, 14.185], [8.531, 0.47, 18.098], [5.162, 1.507, 19.262], [8.187, 9.693, 16.939], [1.07, 6.485, 17.082], [4.304, 4.458, 12.757], [7.055, 8.619, 14.749], [8.535, 3.046, 20.177], [4.397, 3.087, 13.836], [10.199, 6.563, 16.094], [0.386, 2.675, 14.592], [5.985, 2.522, 17.908], [5.475, 9.118, 16.671], [2.462, 5.947, 14.336], [10.097, 5.259, 15.021], [1.007, 10.539, 14.933], [1.857, 8.372, 13.084]]}, "run_times": ["melt and quench of 2 cells with the learned potential PET-MAD, 64 runs (172 atoms): 3,737 to 7,446 s each on 4 vCPUs (AMD EPYC, Intel Xeon).", "r²SCAN relaxation, 128 runs (172 atoms): 113 to 1,363 s each on 16 vCPUs (AMD EPYC, Intel Xeon).", "HSE06 single point, 4 runs (172 atoms): 660 to 1,230 s each on 16 vCPUs (AMD EPYC, Intel Xeon)."]}